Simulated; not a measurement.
{"formula": "NaVSi2O6", "space_group": "C2/c", "property": "relaxed structure and ground state", "method": {"name": "r²SCAN", "program": "dft", "in_general": "The crystal is relaxed with density functional theory in a plane-wave PAW code, using r²SCAN, a meta-GGA functional, with spin. DFT starts from a learned potential's guess (PET-MAD or PET-OMat) where that lies near the starting structure, and from the starting structure too where the guess goes far. A few collinear magnetic orders are tried wherever a moment survives, and the relaxation keeps the starting symmetry unless such an order lowers it. All this is at 0 K, for perfectly ordered crystals, without zero-point energy, spin–orbit coupling, a Hubbard U or long-range dispersion forces."}, "values": {"volume_Å3_per_atom": 10.67, "density_g_per_cm3": 3.52, "formation_energy_eV_per_atom": -2.832, "cohesive_energy_eV_per_atom": 6.04, "band_gap_eV": 1.07, "least_direct_gap_eV": 1.07, "magnetic_order": "antiferromagnetic", "net_spin_moment_μB_per_formula_unit": 0.0, "largest_atomic_spin_moment_μB": 1.5}, "structure": {"cell": {"a": 9.655, "b": 8.707, "c": 5.296, "beta": 106.63}, "sites": [["Na", "4e", 0, 0.1989, 0.25], ["V", "4e", 0, 0.5929, 0.25], ["Si", "8f", 0.2078, 0.0912, 0.7585], ["O", "8f", 0.1165, 0.4186, 0.1478], ["O", "8f", 0.1369, 0.2577, 0.6908], ["O", "8f", 0.1473, 0.01, 0.9856]], "relaxed_in": "r²SCAN", "starting_structure": "a measured one from the Crystallography Open Database", "before_relaxation": {"space_group": "C2/c", "cell": {"a": 9.634, "b": 8.741, "c": 5.296, "beta": 106.9}, "sites": [["Na", "4e", 0, 0.1986, 0.25], ["V", "4e", 0, 0.5949, 0.25], ["Si", "8f", 0.2082, 0.0906, 0.7608], ["O", "8f", 0.1153, 0.4205, 0.144], ["O", "8f", 0.139, 0.2569, 0.6946], ["O", "8f", 0.1476, 0.0092, 0.9868]]}}, "measured": ["Measured at 296 K: a = 9.634 Å, b = 8.741 Å, c = 5.296 Å and β = 106.90° (Ohashi et al., Acta Crystallographica C, 1994; COD 2010143). The relaxed volume is the same. In the measured cell, the relaxed fractional coordinates put every atom within 0.03 Å of its measured place."], "notes_on_the_results": {"notes": ["Relaxed NaVSi₂O₆: space group C2/c, 20 atoms in the primitive cell, 10.67 Å³ per atom, 3.52 g/cm³", "Neighbours: Na has 8 O (6 at 2.36 to 2.42 and 2 at 2.80 Å). V has 6 O (2 at 1.94, 2 at 2.05 and 2 at 2.09 Å) [VO₆ octahedron, angles 83 to 96°]. Si has 4 O at 1.60 to 1.65 Å [SiO₄ tetrahedron, angles 105 to 117°]. O1 has 1 Si at 1.63 Å, 2 V at 2.05 and 2.09 Å and 1 Na at 2.36 Å. O2 has 1 Si at 1.60 Å, 1 V at 1.94 Å (Si–O–V 147°) and 1 Na at 2.39 Å. O3 has 2 Si at 1.64 and 1.65 Å (140° apart) and 2 Na at 2.42 and 2.80 Å. The shortest Na–Si distance is 3.01 Å, Si–Si 3.09 Å, V–V 3.10 Å, Na–V 3.21 Å and V–Si 3.25 Å.", "Formation energy: −2.832 eV per atom, from bcc Na (space group Im-3m), bcc V (space group Im-3m), Si (space group Fd-3m) and O₂ molecules.", "Magnetism: antiferromagnetic, with no net moment. Spins are opposed in all of the V–V pairs at 3.10 Å. The spins form alternating (001) layers, 2.5 Å apart. The moments within atomic spheres, whose radii are about 0.4 of each atom's shortest bond and so grow with it, are V ±1.50 μB.", "This is the lowest state found from 11 collinear starts. On the structure relaxed from parallel spins, rougher runs with fewer k-points give the states these energies in meV per V, by the share of V–V pairs that are opposed: this order (all at 3.13 Å and all at 5.50 Å), −6.1; all at 3.13 Å and half at 5.50 Å, −6.0; all at 3.13 Å and none at 5.50 Å, −5.8; half at 3.13 Å and half at 5.50 Å, −3.2; parallel, 0. With each relaxed and with the full k-points, this state lies 10.2 meV per V below parallel spins. The list leaves out further states, from −2.8 up.", "Band gap (r²SCAN): 1.07 eV, direct, at the zone-boundary point k = (1, 0, 0). The valence bands are as high at a point near k = (0, 0.63, 0), to within 0.01 eV. Here k is in the reciprocal axes of the conventional cell."]}, "run_times": {"this_calculation": ["r²SCAN single point, 4 runs (20 atoms): from 5 s (60 k-points, light settings) to 14 s (60 k-points, spin-polarised, light settings) on 4 vCPUs (AMD EPYC), summing to 42 s.", "r²SCAN single point, 12 runs (spin-polarised): from 9 s (40 atoms, 32 k-points, light settings) to 23 s (20 atoms, 175 k-points) on 16 vCPUs, summing to 3.0 min.", "r²SCAN relaxation, 2 runs (20 atoms, spin-polarised, 6 steps): 17 s (45 k-points) and 18 s (90 k-points) on 16 vCPUs (Intel Xeon).", "r²SCAN single point with band energies, 2 runs (20 atoms, 175 k-points, spin-polarised): 39 s (bands at 107 k-points) and 40 s (bands at 25 k-points) on 16 vCPUs.", "Together these used 82 vCPU-minutes."]}}